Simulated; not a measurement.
{"formula": "CrSnAsO6", "space_group": "P4_2nm", "property": "Bader charges", "method": {"name": "r²SCAN+U (U = 1 eV on Cr), with Bader's analysis of the density", "program": "our DFT code", "known_error": "In our tests on over 100 crystals, our DFT code's and VASP's mean charges of an element differed by 0.01 e in the median, and by about 0.3 e at most, in perchlorates, where our DFT code's match a calculation with all the electrons."}, "notes": ["A Bader charge is not an oxidation state: in a salt it's usually smaller, and in an alloy it also counts how the atoms share the space.", "Our own script averages the atoms' charges, and gives any maximum of the density on a bond between two like atoms of a non-metal or metalloid to those atoms.", "The values leave out spin–orbit coupling.", "The remaining notes are on the crystal's structure and ground state.", "In our tests on oxides, the gap in r²SCAN with a U missed measured ones by 0.5 eV on average, and was about as often too wide as too narrow.", "r²SCAN+U can choose the wrong magnetic order, or give one to a crystal that really has none."], "values": {"mean_charges_e": {"Cr": 1.93, "Sn": 2.64, "As": 2.91, "O": -1.25}, "mean_basin_volumes_Å3": {"Cr": 7.7, "Sn": 9.6, "As": 6.0, "O": 11.6}}, "structure": {"cell": {"a": 4.548, "c": 8.997}, "sites": [["Cr", "2a", 0, 0, 0], ["Sn", "2a", 0, 0, 0.3315], ["As", "2a", 0, 0, 0.6657], ["O", "4c", 0.1824, 0.1824, 0.8229], ["O", "4c", 0.1912, 0.1912, 0.5134], ["O", "4c", 0.2111, 0.2111, 0.1623]], "relaxed_in": "r²SCAN+U (U = 1 eV on Cr)", "starting_structure": "a calculated one from the Alexandria database"}, "ground_state": {"method": "r²SCAN+U", "program": "our DFT code", "energy_above_hull_meV_per_atom": 28, "magnetic_order": "antiferromagnetic"}, "run_times": {"this_property": ["Our DFT code, r²SCAN+U single point with Bader charges (36 atoms, 96 k-points, spin-polarised): 78 s on 16 vCPUs (AMD EPYC)."]}}